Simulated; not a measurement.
{"formula": "Cs3Ag3Bi2", "space_group": "R-3m", "property": "electric field gradients and quadrupole couplings", "method": {"name": "r²SCAN+rVV10", "program": "dft", "known_error": "In our tests on 74 crystals, 83 quadrupole couplings of various elements lay typically 10% from the measured ones, and within 25% four times in five, though small ones can be far off."}, "notes": ["The gradients are for atoms at rest. Vzz is the tensor's principal value of largest size. A coupling is the size of eQVzz/h, for the isotope's tabulated quadrupole moment Q (Stone, IAEA, INDC(NDS)-0833, 2021, and for Bi arXiv:2503.19488). A site's number counts its element's sites in the structure's order. The gradients are calculated with harder PAW data than usual, which can change the gradients at elements other than Bi by about a tenth.", "Spin–orbit coupling is left out, which can move the gradients at and beside Bi. In our tests it moved some heavy elements' by next to nothing, and Bi's in Bi₂Se₃ by over half.", "The remaining notes are on the crystal's structure and ground state.", "The gap in r²SCAN+rVV10 is typically 20 to 30% too narrow, by our tests.", "With spin–orbit coupling a gap in r²SCAN+rVV10 is usually too narrow, so it needn't be nearer the real one than the gap without."], "structure": {"cell": {"a": 6.66, "c": 23.322}, "sites": [["Cs", "3a", 0, 0, 0], ["Cs", "6c", 0, 0, 0.4159], ["Ag", "9d", 0.5, 0, 0.5], ["Bi", "6c", 0, 0, 0.2528]], "relaxed_in": "r²SCAN+rVV10", "starting_structure": "a calculated one, made by putting other elements into a structure from the Materials Project or the Crystallography Open Database and relaxing it with the learned potential PET-OMat"}, "values": {"sites": {"Cs1": {"Vzz_1e21_V_per_m2": -2.67, "asymmetry": 0.0, "isotope": "133Cs", "quadrupole_coupling_size_MHz": 0.222, "highest_NQR_line_MHz": 0.048}, "Cs2": {"Vzz_1e21_V_per_m2": 7.02, "asymmetry": 0.0, "isotope": "133Cs", "quadrupole_coupling_size_MHz": 0.582, "highest_NQR_line_MHz": 0.125}, "Ag": {"Vzz_1e21_V_per_m2": -18.1, "asymmetry": 0.19}, "Bi": {"Vzz_1e21_V_per_m2": 17.9, "asymmetry": 0.0, "Vzz_axis": "along c", "isotope": "209Bi", "quadrupole_coupling_size_MHz": 183, "highest_NQR_line_MHz": 30.5}}}, "ground_state": {"method": "r²SCAN+rVV10", "program": "dft", "energy_above_hull_meV_per_atom": 15, "magnetic_order": "none"}, "notes_on_the_results": {"notes": ["By Löwdin's projections, Bi's p orbital along the axis of Vzz holds 1.27 electrons, and the two across it 1.33 each on average. These counts move charge from anions to cations, so they compare only between sites with like neighbours, and to about 0.03 electron. In our tests an imbalance of under 0.2 electron followed the gradient poorly."]}, "run_times": {"this_property": ["r²SCAN+rVV10 single point with electric field gradients (8 atoms, 196 k-points, 800 eV cutoff): 61 s on 4 vCPUs (Intel Xeon).", "r²SCAN+rVV10 single point (8 atoms, 196 k-points): 28 s on 4 vCPUs (Intel Xeon).", "Together these used 5.9 vCPU-minutes."]}}